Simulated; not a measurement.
{"formula": "Cs3PuBr6", "space_group": "P2_1/c", "property": "orbital make-up of the electronic states", "method": {"name": "r²SCAN+U (U = 1 eV on Pu), with Löwdin's projections of the states", "program": "dft", "known_error": "We haven't tested it with a U on an f shell, and without a U another choice of orbitals often changes a share by 10 to 60% of itself, and typically moves a centre by 0.1 eV, or by 0.3 for an early metal's d and 0.7 for a metal's p."}, "notes": ["The DFT code projects the states on free atoms' orbitals, made orthogonal by Löwdin's method, and our own script averages over energy, so counts and shares are approximate.", "A shell's centre is the mean energy of the middle 80% of its filled states, over all its element's atoms, and its marks are the means around their 10% and 90% points. Its count includes its share of the bonds, so a formally empty shell has one too.", "Energies are from the valence-band top, and states are counted down to −12 eV, or −17 for Cs 5p, Pu 6d and Br 4p. A shell may have gaps between its marks, so its centre is a mean and needn't be a level. Weight in a distant band can pull a mark far out, and the centre too.", "The U lowers the filled states of the shell that it acts on and raises the empty ones, so these figures depend on its size.", "In reality the 5f states of Pu are much changed by spin–orbit coupling and by correlation, which are left out, so their figures are only a rough guide.", "The shares of the highest filled and the lowest empty state are means over any states that are degenerate with them. Those within 0.3 eV can differ, since a flatter band nearby can outweigh that state.", "The rest of the states lies in shells that aren't named, such as most elements' outer s, or in no orbital, as between the atoms. Most metals' empty p shells aren't projected on, so their neighbours' counts and shares take in part of that weight.", "The empty d shell of Cs isn't projected on, so the other atoms' shares take in part of that weight.", "The d shell of Pu is wide enough to take in part of the neighbours' states, so its weight in the filled states can be too high.", "These states are calculated without spin–orbit coupling, which would split Br 4p and Cs 5p.", "The remaining notes are on the crystal's structure and ground state.", "With spin–orbit coupling a gap in r²SCAN+U is usually too narrow, so it needn't be nearer the real one than the gap without.", "r²SCAN+U can choose the wrong magnetic order, or give one to a crystal that really has none."], "caution": "The crystal's structure or ground state is in some doubt; see the notes after the results.", "structure": {"cell": {"a": 8.365, "b": 9.081, "c": 14.869, "beta": 126.37}, "sites": [["Cs", "2a", 0, 0, 0], ["Cs", "4e", 0.2755, 0.0758, 0.7448], ["Pu", "2d", 0.5, 0, 0.5], ["Br", "4e", 0.1541, 0.0534, 0.2761], ["Br", "4e", 0.2656, 0.6694, 0.0467], ["Br", "4e", 0.4104, 0.2324, 0.0711]], "relaxed_in": "r²SCAN+U (U = 1 eV on Pu)", "starting_structure": "a calculated one from the Alexandria database"}, "values": {"filled_shells": {"Cs 5p": {"electrons_per_atom": 6.0, "centre_eV": -7.56, "lower_mark_eV": -7.7, "upper_mark_eV": -7.5}, "Pu 6d": {"electrons_per_atom": 1.9, "centre_eV": null, "lower_mark_eV": null, "upper_mark_eV": -2.1}, "Pu 5f": {"electrons_per_atom": 5.2, "centre_eV": -0.55, "lower_mark_eV": -1.9, "upper_mark_eV": 0.0}, "Br 4p": {"electrons_per_atom": 5.5, "centre_eV": -1.85, "lower_mark_eV": -2.6, "upper_mark_eV": -1.3}}, "shares_within_0.3_eV_of_the_valence_band_top_percent": {"Pu 5f": 89, "Br 4p": 10, "the rest": 1}, "shares_within_0.3_eV_of_the_conduction_band_bottom_percent": {"Pu 5f": 92, "Br 4p": 6, "the rest": 2}, "shares_of_the_highest_filled_state_percent": {"Pu 5f": 99}, "shares_of_the_lowest_empty_state_percent": {"Pu 5f": 93, "Br 4p": 5, "the rest": 2}, "other_spins_edge_below_the_valence_band_top_eV": 1.15, "other_spins_edge_above_the_conduction_band_bottom_eV": 1.71, "top_and_bottom_have_opposite_spins": false}, "ground_state": {"method": "r²SCAN+U", "program": "dft", "energy_above_hull_meV_per_atom": 21, "magnetic_order": "ferromagnetic", "kind_of_order_is_decided_in_this_method": false}, "notes_on_the_results": {"notes": ["Part of Pu 6d lies far down, among the s bands, which pull its lower mark down to −14.1 eV, and can pull its centre too, which comes out at −4.46 eV, so neither is given as a value.", "The highest energy at which Cs 5p holds most of the states is −7.45 eV, and the next band begins 4.25 eV above that.", "The remaining notes are on the crystal's structure and ground state.", "The crystal lies 21 meV per atom above another structure of this formula, one built by analogy with a form of Cs₃LaBr₆, in space group P2_1/c too but with its atoms arranged differently.", "The ground state's moments on plutonium are the spins alone, without the orbital moments that spin–orbit coupling brings. The real moments on plutonium, and their order, may be quite different, or they may vanish.", "The magnetic order is undecided, since the lowest states are too close to rank with confidence. The spins lie 8.4 Å or more apart and hardly couple, so they would be paramagnetic at all but the lowest temperatures.", "The electrons with a U may settle in several states, and this is the lowest that a search found in this cell."]}, "run_times": {"this_property": ["r²SCAN+U single point with density of states (20 atoms, 3×3×3 k-mesh, 210-point k-mesh for the density of states, spin-polarised): 4.2 min on 16 vCPUs (Intel Xeon)."]}}